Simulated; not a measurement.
{"formula": "Ca5Al2Bi6", "space_group": "Pbam", "property": "surface energy and work function", "of": {"face": "(1 2 0)", "terminations": ["Ca, with CaBi at 0.84 Å beneath it as cut", "CaBi, with 2 Bi at 0.45 Å beneath it as cut"]}, "method": {"name": "r²SCAN+rVV10 on a slab", "program": "dft", "known_error": "In our r²SCAN tests, work functions were 0.2 eV too low on average and up to 0.7 (37 faces of 16 crystals), and five elements' mean surface energies within 21% of measurement; compounds' are untested."}, "notes": ["The surface stress is rough: in our test on one face of a metal, it went from 0.8 to 1.9 N/m with the mesh and the thickness.", "The cut breaks 13.5 Ca–Bi (3.17 to 3.39 Å), 1.6 Ca–Ca (3.75 Å) and 0.8 Bi–Bi (3.06 Å) bonds per nm², for the two new faces together.", "The slab's two sides differ, so its energy and stress are their means, and any pair of numbers is in the order of the terminations.", "The slab is bare and stoichiometric. A learned potential (PET-OMat) chose its cut and starting positions, from which r²SCAN+rVV10 relaxed it, with its middle held. A reconstruction may have been missed, and no other thickness was tried.", "The values leave out spin–orbit coupling."], "structure": {"cell": {"a": 7.496, "b": 23.339, "c": 4.534}, "sites": [["Ca", "2a", 0, 0, 0], ["Ca", "4g", 0.0426, 0.4109, 0], ["Ca", "4g", 0.2344, 0.2457, 0], ["Al", "4h", 0.1867, 0.1215, 0.5], ["Bi", "4g", 0.0298, 0.8638, 0], ["Bi", "4h", 0.0076, 0.6883, 0.5], ["Bi", "4h", 0.2038, 0.5034, 0.5]], "relaxed_in": "r²SCAN+rVV10", "starting_structure": "a calculated one from the Materials Project", "slab": {"atoms": 52, "thickness_A": 12.6, "surface_cell": {"a": 4.53, "b": 27.74, "gamma": 90.0}}}, "values": {"mean_surface_energy_J_per_m2": 0.56, "work_function_eV": [3.52, 4.23], "mean_tensile_surface_stress_averaged_over_directions_N_per_m": 0.5, "outer_atoms_move_out_from_slab_middle_A": [{"Ca": -0.2}, {"Ca": -0.4, "Bi": 0.04}]}, "ground_state": {"method": "r²SCAN+rVV10", "program": "dft", "energy_above_hull_meV_per_atom": 0, "magnetic_order": "none"}, "notes_on_the_results": {"notes": ["Another cut of this face gives 0.53 J/m²."]}, "run_times": {"this_property": ["The learned potential PET-OMat, first guess at the structure, which DFT may not use (26 atoms): 8 s on 4 vCPUs (AMD EPYC).", "The learned potential PET-OMat, screening and relaxations of candidate slabs, 3 runs (at most 112 atoms): from 75 s (1 face) to 6.2 min (13 faces) on 16 vCPUs, summing to 9.7 min.", "r²SCAN+rVV10 relaxation in a fixed cell, 5 runs (cell with vacuum): from 59 s (26 atoms, 40 k-points, 5 steps) to 6.3 min (104 atoms, 8 k-points, 7 steps) on 16 vCPUs (AMD EPYC), summing to 16 min.", "r²SCAN+rVV10 single point, 10 runs: from 66 s (26 atoms, 324 k-points) to 4.7 min (104 atoms, 12 k-points, cell with vacuum) on 16 vCPUs, summing to 20 min.", "Together these used 12 vCPU-hours.", "These runs were for 5 cuts of its faces together."]}}